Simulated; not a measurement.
{"formula": "LaAu5S4", "space_group": "P-1", "property": "relaxed structure and formation energy", "method": {"name": "r²SCAN", "program": "our DFT code", "known_error": "On compounds other than oxides and halides in our tests, it missed measured formation enthalpies by 0.06 eV per atom and volumes by 1.6% on average. Its competing phases and elements may have used any of our builds. Put on one zero, their energies agreed within 0.13 meV per atom in nine of ten, but about one magnetic run in fifty ended in another state."}, "notes": ["A learned potential took the relaxation's first steps, and DFT finished it. No distortion of lower symmetry was looked for, except any that an order of spins or orbitals brings, so the crystal may be unstable against one.", "The values with spin–orbit coupling rest on a further run, with no atom moved. All the others leave it out. In our tests on six compounds, our DFT code and VASP differed by 0.01 eV per atom on average in the coupling's effect on the formation energy.", "The hull is built from a list of measured and predicted phases of these elements, in the same method. Most of those were relaxed by a learned potential and then loosely by DFT, which in a few left the potential's cell as it was.", "In our tests the cohesive energies of 22 transition metals missed by 0.4 eV per atom on average, and a compound carries its elements' errors in proportion.", "A label such as Au1 counts that element's sites, in the structure's order.", "The formation energy is relative to double hcp La, fcc Au and orthorhombic S₈.", "Our list of phases has no other structure of this formula, so none was compared.", "The gap in r²SCAN is typically 20 to 30% too narrow, by our tests.", "With spin–orbit coupling a gap in r²SCAN is usually too narrow, so it needn't be nearer the real one than the gap without."], "values": {"formation_energy_eV_per_atom": -0.624, "energy_above_hull_meV_per_atom": 89, "cohesive_energy_eV_per_atom": 3.91, "band_gap_eV": 1.16, "gap_is_direct": false, "least_direct_gap_eV": 1.36, "density_g_per_cm3": 8.85, "volume_Å3_per_atom": 23.5, "magnetic_order": "none", "formation_energy_with_spin_orbit_eV_per_atom": -0.61, "band_gap_with_spin_orbit_eV": 1.05, "least_direct_gap_with_spin_orbit_eV": 1.26, "dimensions_of_bonding": 3, "is_polar": false, "nearest_neighbours_Å": {"Au–S": 2.31, "La–S": 2.91}, "neighbours": {"La": "6 S (2 at 2.91, 2 at 2.97 and 2 at 2.99 Å) [LaS₆ octahedron, angles 72 to 108°]", "Au1": "2 S at 2.34 Å (180° apart) and 2 Au at 2.86 Å", "Au2": "2 S at 2.31 and 2.32 Å (173° apart)", "Au3": "2 S at 2.33 and 2.41 Å (154° apart) and 1 Au at 2.86 Å", "S1": "3 Au (1 at 2.31, 1 at 2.34 and 1 at 2.41 Å) and 1 La at 2.97 Å", "S2": "2 Au at 2.32 and 2.33 Å (90° apart) and 2 La at 2.91 and 2.99 Å"}, "shortest_distances_of_other_pairs_Å": {"La–Au": 3.72}, "lowest_mixture_of_other_formulas": [{"formula": "Au2S", "space_group": "Pn-3m", "share_of_atoms": 0.75, "formation_energy_eV_per_atom": -0.112, "structure_is_from": "the Materials Project"}, {"formula": "La2S3", "space_group": "Pnma", "share_of_atoms": 0.25, "formation_energy_eV_per_atom": -2.517, "structure_is_from": "the Materials Project"}], "energy_above_that_mixture_meV_per_atom": 89}, "structure": {"cell": {"a": 4.51, "b": 7.112, "c": 7.604, "alpha": 74.98, "beta": 88.55, "gamma": 86.12}, "sites": [["La", "1a", 0, 0, 0], ["Au", "1b", 0, 0, 0.5], ["Au", "2i", 0.1697, 0.5159, 0.7952], ["Au", "2i", 0.4412, 0.2674, 0.5114], ["S", "2i", 0.1875, 0.2289, 0.2496], ["S", "2i", 0.4939, 0.2425, 0.8207]], "relaxed_in": "r²SCAN", "before_relaxation": {"source": "a calculated one from the Alexandria database", "space_group": "P-1", "cell": {"a": 4.577, "b": 7.219, "c": 7.64, "alpha": 74.34, "beta": 89.77, "gamma": 86.29}, "sites": [["La", "1a", 0, 0, 0], ["Au", "1b", 0, 0, 0.5], ["Au", "2i", 0.1809, 0.5131, 0.7909], ["Au", "2i", 0.4418, 0.2655, 0.5106], ["S", "2i", 0.173, 0.2327, 0.2475], ["S", "2i", 0.4906, 0.2349, 0.8238]]}}, "notes_on_the_results": {"notes": ["Through its 6 S, La shares edges with 2 La. That count leaves out Au.", "No moments survive from a start with parallel spins.", "The band gap is indirect, from a point near k = (0.04, 0.47, 0.17) to a point near k = (0.44, 0.27, −0.33). The least direct gap lies at the zone-boundary point k = (0, 0.5, 0.5). Here k is in the reciprocal axes of the conventional cell."]}, "run_times": {"relaxation_and_ground_state": ["The learned potential PET-MAD, first guess at the structure, which DFT may not use (10 atoms): 12 s on 4 vCPUs (AMD EPYC).", "Our DFT code, r²SCAN single point, 2 runs (10 atoms): 9 s (30 k-points) and 21 s (45 k-points, spin-polarised) on 4 vCPUs (AMD EPYC).", "Our DFT code, r²SCAN single point (10 atoms, 180 k-points): 10 s on 16 vCPUs (AMD EPYC).", "Our DFT code, r²SCAN relaxation (10 atoms, 45 k-points, 6 steps): 10 s on 16 vCPUs (AMD EPYC).", "Our DFT code, r²SCAN single point with band energies (10 atoms, 45 k-points, bands at 154 k-points): 10 s on 16 vCPUs (AMD EPYC).", "Our DFT code, r²SCAN single point with band energies, 2 runs (10 atoms, 45 k-points): 11 s (bands at 15 k-points) and 18 s (bands at 60 k-points) on 4 vCPUs (AMD EPYC).", "Our DFT code, r²SCAN+SOC single point with band energies, 2 runs (10 atoms, 30 k-points): 12 s (bands at 14 k-points) and 14 s (with a search for the band edges over many further k-points) on 16 vCPUs (AMD EPYC).", "Together these used 20 vCPU-minutes."]}}